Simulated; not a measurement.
{"formula": "ScRhB4", "space_group": "Cmmm", "property": "orbital make-up of the electronic states", "method": {"name": "r²SCAN, with Löwdin's projections of the states", "program": "our DFT code", "known_error": "In our tests on 61 crystals, our DFT code and VASP agreed within 0.05 eV on a centre and 1 point on a share nine times in ten, but another choice of orbitals often changes a share by 10 to 60% of itself, and typically moves a centre by 0.1 eV, or by 0.3 for an early metal's d and 0.7 for a metal's p."}, "notes": ["Our DFT code projects the states on free atoms' orbitals, made orthogonal by Löwdin's method, and our own script averages over energy, so counts and shares are approximate.", "A shell's centre is the mean energy of the middle 80% of its filled states, over all its element's atoms, and its marks are the means around their 10% and 90% points. Its count includes its share of the bonds, so a formally empty shell has one too.", "Energies are from the Fermi level, and states are counted down to −12 eV, or −17 for Sc 3d and B 2p. A shell may have gaps between its marks, so its centre is a mean and needn't be a level. Weight in a distant band can pull a mark far out, and the centre too.", "Densities of states are of both spins, and are converged to about 5%, except beside narrow peaks and in dips. Those at the Fermi level are averaged over about 0.1 eV, so beside a steep edge they take in its tail.", "The rest of the states lies in shells that aren't named, such as most elements' outer s, or in no orbital, as between the atoms. Most metals' empty p shells aren't projected on, so their neighbours' counts and shares take in part of that weight.", "The d shell of Sc is wide enough to take in part of the neighbours' states, so its weight in the filled states and at the Fermi level can be too high."], "structure": {"cell": {"a": 7.236, "b": 9.174, "c": 3.416}, "sites": [["Sc", "4i", 0, 0.2027, 0], ["Rh", "4g", 0.3094, 0, 0], ["B", "4h", 0.1177, 0, 0.5], ["B", "4j", 0, 0.4058, 0.5], ["B", "8q", 0.222, 0.3393, 0.5]], "relaxed_in": "r²SCAN", "starting_structure": "a calculated one, made by putting other elements into a structure from the Materials Project or the Crystallography Open Database and relaxing it with the learned potential PET-OMat"}, "values": {"filled_shells": {"Sc 3d": {"electrons_per_atom": 1.7, "centre_eV": -3.62, "lower_mark_eV": -8.8, "upper_mark_eV": -0.6}, "Rh 4d": {"electrons_per_atom": 7.9, "centre_eV": -4.17, "lower_mark_eV": -7.5, "upper_mark_eV": -1.5}, "B 2p": {"electrons_per_atom": 2.6, "centre_eV": -5.17, "lower_mark_eV": -10.1, "upper_mark_eV": -1.7}}, "states_at_the_fermi_level_per_eV_per_atom": 0.19, "mean_states_per_eV_per_atom_in_ranges_from_the_fermi_level": {"−1.5 to 0 eV": 0.2, "−0.3 to 0 eV": 0.24, "0 to 0.3 eV": 0.2, "0 to 1.5 eV": 0.27}, "shares_at_the_fermi_level_percent": {"B 2p": 40, "Rh 4d": 34, "Sc 3d": 22, "the rest": 5}, "states_at_the_fermi_level_per_eV_per_atom_of_its_element": {"Sc 3d": 0.25, "Rh 4d": 0.38, "B 2p": 0.11}}, "ground_state": {"method": "r²SCAN", "program": "our DFT code", "energy_above_hull_meV_per_atom": 8, "magnetic_order": "none"}, "notes_on_the_results": {"notes": ["Within 1.5 eV of the Fermi level the density of states, per eV and atom and averaged over about 0.1 eV, is highest (0.43) at +0.75 eV. It stays above half of that from +0.38 to +1.08 eV. Within 1.5 eV of the Fermi level it is lowest (0.13) at −1.00 eV."]}, "run_times": {"this_property": ["Our DFT code, r²SCAN single point with density of states (12 atoms, 360 k-points, 2,736-point k-mesh for the density of states): 18 s on 16 vCPUs (AMD EPYC)."]}}